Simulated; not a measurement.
{"formula": "Ti3Fe4Al", "space_group": "P4/mmm", "property": "electric field gradients and quadrupole couplings", "method": {"name": "r²SCAN", "program": "dft", "known_error": "In our tests on 74 crystals, 83 quadrupole couplings of various elements lay typically 10% from the measured ones, and within 25% four times in five, though small ones can be far off."}, "notes": ["The gradients are for atoms at rest. Vzz is the tensor's principal value of largest size. A coupling is the size of eQVzz/h, for the isotope's tabulated quadrupole moment Q (Stone, IAEA, INDC(NDS)-0833, 2021). A site's number counts its element's sites in the structure's order.", "The remaining notes are on the crystal's structure and ground state.", "r²SCAN puts the magnetic metals Cr, Fe and Co too low in energy beside many of their compounds, so one that has been made can seem unstable, most of all where that element is among its competing phases."], "values": {"sites": {"Ti1": {"Vzz_1e21_V_per_m2": 0.37, "asymmetry": 0.0, "isotope": "49Ti", "quadrupole_coupling_size_MHz": 2.19, "highest_NQR_line_MHz": 0.47}, "Ti2": {"Vzz_1e21_V_per_m2": 0.35, "asymmetry": 0.0, "isotope": "49Ti", "quadrupole_coupling_size_MHz": 2.09, "highest_NQR_line_MHz": 0.449}, "Fe1": {"Vzz_1e21_V_per_m2": null}, "Fe2": {"Vzz_1e21_V_per_m2": -2.91, "asymmetry": 0.0}, "Al": {"Vzz_1e21_V_per_m2": -1.18, "asymmetry": 0.0, "Vzz_axis": "along c", "isotope": "27Al", "quadrupole_coupling_size_MHz": 4.17, "highest_NQR_line_MHz": 1.25}}}, "structure": {"cell": {"a": 2.919, "c": 11.601}, "sites": [["Ti", "1a", 0, 0, 0], ["Ti", "2g", 0, 0, 0.2564], ["Fe", "2h", 0.5, 0.5, 0.1252], ["Fe", "2h", 0.5, 0.5, 0.3755], ["Al", "1b", 0, 0, 0.5]], "relaxed_in": "r²SCAN", "starting_structure": "a calculated one from the Alexandria database"}, "ground_state": {"method": "r²SCAN", "program": "dft", "energy_above_hull_meV_per_atom": 68, "magnetic_order": "none"}, "notes_on_the_results": {"notes": ["In 10²¹ V/m², Vzz comes out as −0.18 (asymmetry 0.00) at Fe1. That isn't given as a value, since it changes much with the k-points.", "By Löwdin's projections, Al's p orbital along the axis of Vzz holds 0.93 electrons, and the two across it 0.80 each on average. These counts move charge from anions to cations, so they compare only between sites with like neighbours, and to about 0.03 electron. In our tests an imbalance of under 0.2 electron followed the gradient poorly.", "At Ti1, Ti2 and Fe2, a coarser mesh of k-points may change the gradient by up to a quarter, or by 0.04 × 10²¹ V/m² where it is small."]}, "run_times": {"this_property": ["r²SCAN single point with electric field gradients (8 atoms, 3,920 k-points): 19 s on 16 vCPUs (AMD EPYC).", "r²SCAN single point with electric field gradients (8 atoms, 1,936 k-points): 29 s on 4 vCPUs (AMD EPYC).", "r²SCAN single point (8 atoms, 864 k-points): 20 s on 4 vCPUs (AMD EPYC).", "Together these used 8.3 vCPU-minutes."]}}